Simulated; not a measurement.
{"formula": "CsScInCl6", "space_group": "P312", "property": "relaxed structure and formation energy", "method": {"name": "r²SCAN+rVV10", "program": "dft"}, "notes": ["A learned potential took the relaxation's first steps, and DFT finished it. No distortion of lower symmetry was looked for, except any that an order of spins or orbitals brings, so the crystal may be unstable against one.", "The hull is built from a list of measured and predicted phases of these elements, in the same method. Most of those were relaxed by a learned potential and then loosely by DFT, which in a few left the potential's cell as it was.", "In our tests the cohesive energies of 22 transition metals missed by 0.4 eV per atom on average, and a compound carries its elements' errors in proportion.", "Our list of phases has no other structure of this formula, so none was compared.", "Its gap is called direct or indirect in the zone of the magnetic cell, which is twice as large as the crystal's primitive cell and folds its bands.", "r²SCAN+rVV10 can choose the wrong magnetic order, or give one to a crystal that really has none."], "caution": "Some of these results are doubtful; see the notes after them.", "values": {"formation_energy_eV_per_atom": -2.014, "energy_above_hull_meV_per_atom": 118, "cohesive_energy_eV_per_atom": 3.74, "band_gap_eV": 0.43, "gap_is_direct": false, "least_direct_gap_eV": 0.54, "density_g_per_cm3": 2.75, "volume_Å3_per_atom": 33.89, "magnetic_order": "antiferromagnetic", "kind_of_order_is_decided_in_this_method": true, "net_moment_μB_per_formula_unit": 0.0, "dimensions_of_bonding": 3, "is_polar": false, "nearest_neighbours_Å": {"Sc–Cl": 2.5, "In–Cl": 2.72, "Cs–Cl": 3.43}, "neighbours": {"Cs": "6 Cl at 3.43 Å [CsCl₆ octahedron, angles 80 to 103°]", "Sc": "6 Cl at 2.50 Å [ScCl₆ octahedron, angles 86 to 96°]", "In": "6 Cl at 2.72 Å [InCl₆ octahedron, angles 77 to 96°]", "Cl": "1 Sc at 2.50 Å, 1 In at 2.72 Å (Sc–Cl–In 99°) and 1 Cs at 3.43 Å"}, "shortest_distances_of_other_pairs_Å": {"Sc–In": 3.96}, "lowest_mixture_of_other_formulas": [{"formula": "Cs3Sc2Cl9", "space_group": "R-3c", "share_of_atoms": 0.518, "formation_energy_eV_per_atom": -2.547, "structure_is_from": "the Materials Project"}, {"formula": "InCl3", "space_group": "C2/m", "share_of_atoms": 0.185, "formation_energy_eV_per_atom": -1.461, "structure_is_by_analogy": true}, {"formula": "In7Cl9", "space_group": "Pa-3", "share_of_atoms": 0.148, "formation_energy_eV_per_atom": -1.137, "structure_is_from": "the Materials Project"}, {"formula": "ScCl3", "space_group": "R-3", "share_of_atoms": 0.148, "formation_energy_eV_per_atom": -2.51, "structure_is_from": "the Materials Project"}], "energy_above_that_mixture_meV_per_atom": 118}, "structure": {"cell": {"a": 6.856, "c": 7.493}, "sites": [["Cs", "1a", 0, 0, 0], ["Sc", "1d", "1/3", "2/3", 0.5], ["In", "1f", "2/3", "1/3", 0.5], ["Cl", "6l", 0.0243, 0.384, 0.3059]], "relaxed_in": "r²SCAN+rVV10", "before_relaxation": {"source": "a calculated one from the Alexandria database", "space_group": "P312", "cell": {"a": 7.027, "c": 7.522}, "sites": [["Cs", "1a", 0, 0, 0], ["Sc", "1d", "1/3", "2/3", 0.5], ["In", "1f", "2/3", "1/3", 0.5], ["Cl", "6l", 0.026, 0.3992, 0.302]]}}, "notes_on_the_results": {"notes": ["Through its 6 Cl, Sc shares edges with 3 In. Through its 6 Cl, In shares edges with 3 Sc. That count leaves out Cs.", "The formation energy is relative to bcc Cs, hcp Sc (ferromagnetic in r²SCAN+rVV10, unlike the real metal; the moments lower that metal by about 40 meV per Sc atom), fcc In and Cl₂ molecules.", "In r²SCAN+rVV10, a gap as narrow as this crystal's is often half the real one, or less."], "on_the_method": {"known_error": "On compounds with a large volume per atom in our tests, it missed measured formation enthalpies by 0.06 eV per atom and volumes by 1.7% on average. Its competing phases and elements may have used any of our builds. Put on one zero, their energies agreed within 0.13 meV per atom in nine of ten, but about one magnetic run in fifty ended in another state."}}, "run_times": {"relaxation_and_ground_state": ["The learned potential PET-MAD, first guess at the structure, which DFT may not use (9 atoms): 10 s on 4 vCPUs (Intel Xeon).", "r²SCAN+rVV10 single point, 6 runs (9 atoms): from 15 s (81 k-points, light settings) to 44 s (150 k-points, spin-polarised) on 4 vCPUs (Intel Xeon), summing to 2.6 min.", "r²SCAN+rVV10 single point, 5 runs (spin-polarised): from 14 s (9 atoms, 192 k-points) to 34 s (18 atoms, 96 k-points) on 16 vCPUs (Intel Xeon), summing to 1.9 min.", "r²SCAN+rVV10 relaxation (9 atoms, 81 k-points, spin-polarised, 5 steps): 16 s on 16 vCPUs (Intel Xeon).", "r²SCAN+rVV10 single point with band energies, 2 runs (18 atoms, 96 k-points, spin-polarised): 63 s (bands at 78 k-points) and 2.0 min (bands at 73 k-points) on 16 vCPUs (Intel Xeon).", "Together these used 95 vCPU-minutes."]}}